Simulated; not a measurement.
{"formula": "Li3AmO4", "space_group": "I4/mmm", "property": "orbital make-up of the electronic states", "method": {"name": "r²SCAN, with Löwdin's projections of the states", "program": "our DFT code", "known_error": "In our tests on 61 crystals, our DFT code and VASP agreed within 0.05 eV on a centre and 1 point on a share nine times in ten, but another choice of orbitals often changes a share by 10 to 60% of itself, and typically moves a centre by 0.1 eV, or by 0.3 for an early metal's d and 0.7 for a metal's p."}, "notes": ["Our DFT code projects the states on free atoms' orbitals, made orthogonal by Löwdin's method, and our own script averages over energy, so counts and shares are approximate.", "A shell's centre is the mean energy of the middle 80% of its filled states, over all its element's atoms, and its marks are the means around their 10% and 90% points. Its count includes its share of the bonds, so a formally empty shell has one too.", "What a shell has below the lowest energy that is counted, as in the 2s bands of N, O and F, is left out, so its count can be short.", "Energies are from the valence-band top, and states are counted down to −12 eV. A shell may have gaps between its marks, so its centre is a mean and needn't be a level. Weight in a distant band can pull a mark far out, and the centre too.", "In reality the 5f states of Am are much changed by spin–orbit coupling and by correlation, which are left out, so their figures are only a rough guide.", "The shares of the highest filled and the lowest empty state are means over any states that are degenerate with them. Those within 0.3 eV can differ, since a flatter band nearby can outweigh that state.", "The rest of the states lies in shells that aren't named, such as most elements' outer s, or in no orbital, as between the atoms. Most metals' empty p shells aren't projected on, so their neighbours' counts and shares take in part of that weight.", "The d shell of Am is wide enough to take in part of the neighbours' states, so its weight in the filled states can be too high.", "The remaining notes are on the crystal's structure and ground state.", "Nearly all the compounds of Am from which the hull is built are copies of like elements' compounds, so a missing competing phase is likelier than usual.", "A partly filled 5f shell has several states in r²SCAN, and a calculation can end in one that is up to 0.1 eV per atom above the lowest, with another gap and another ranking of the magnetic orders. In our tests against measurement, r²SCAN bound trivalent americium too weakly, by about 0.8 eV for each Am atom, and tetravalent by 0.4. So it can make americium divalent where it really isn't.", "r²SCAN puts the filled 5f levels of americium too high and the empty ones too low, so the real gap may be much wider than r²SCAN's, as it was by 1.5 to 2 eV in our tests of three dioxides.", "With spin–orbit coupling a gap in r²SCAN is usually too narrow, so it needn't be nearer the real one than the gap without.", "r²SCAN can choose the wrong magnetic order, or give one to a crystal that really has none."], "caution": "The crystal's structure or ground state is in some doubt; see the notes after the results.", "structure": {"cell": {"a": 4.406, "c": 8.352}, "sites": [["Li", "2a", 0, 0, 0], ["Li", "4d", 0, 0.5, 0.25], ["Am", "2b", 0, 0, 0.5], ["O", "4c", 0, 0.5, 0], ["O", "4e", 0, 0, 0.2635]], "relaxed_in": "r²SCAN", "starting_structure": "a guess, made by putting other elements into another crystal's structure, with its cell estimated from like compounds, by learned potentials and a fit to DFT's volumes"}, "values": {"filled_shells": {"Am 6d": {"electrons_per_atom": 1.6, "centre_eV": -3.83, "lower_mark_eV": -4.5, "upper_mark_eV": -2.5}, "Am 5f": {"electrons_per_atom": 5.9, "centre_eV": -1.39, "lower_mark_eV": -3.2, "upper_mark_eV": -0.1}, "O 2p": {"electrons_per_atom": 4.8, "centre_eV": -2.76, "lower_mark_eV": -4.2, "upper_mark_eV": -1.2}}, "shares_within_0.3_eV_of_the_valence_band_top_percent": {"Am 5f": 65, "O 2p": 31, "Am 6d": 1, "the rest": 3}, "shares_within_0.3_eV_of_the_conduction_band_bottom_percent": {"Am 5f": 72, "O 2p": 23, "Am 6d": 1, "the rest": 5}, "shares_of_the_highest_filled_state_percent": {"Am 5f": 62, "O 2p": 35, "the rest": 3}, "shares_of_the_lowest_empty_state_percent": {"Am 5f": 74, "O 2p": 19, "Am 6d": 2, "the rest": 5}}, "ground_state": {"method": "r²SCAN", "program": "our DFT code", "energy_above_hull_meV_per_atom": 0, "magnetic_order": "antiferromagnetic"}, "notes_on_the_results": {"notes": ["The remaining notes are on the crystal's structure and ground state.", "The ground state's moments on americium are the spins alone, without the orbital moments that spin–orbit coupling brings. The real moments on americium, and their order, may be quite different, or they may vanish."]}, "run_times": {"this_property": ["Our DFT code, r²SCAN single point with density of states (16 atoms, 100 k-points, 1,089-point k-mesh for the density of states, spin-polarised): 13 s on 16 vCPUs (AMD EPYC)."]}}